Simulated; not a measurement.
{"material": "amorphous Ti₅₇Nb₄₃ oxide", "family": "optical oxide films and glasses", "design": {"base": "Nb", "second": "Ti", "second_percent": 57, "third": null, "third_percent": 0, "fourth": null, "fourth_percent": 0}, "nominal_atomic_percent": {"Nb": 13.37, "O": 68.9, "Ti": 17.73}, "method": "One cell of this glass, which learned potentials quenched from the melt and DFT then relaxed. One cell's values scatter about the glass's. Springs kept the hot anions from pairing. So fast a quench leaves more disorder than a real glass has, and the composition may really crystallise or unmix. VASP then calculated the cells in r²SCAN+rVV10 at one k-point, without spin. A cell counts as relaxed if no force is over 0.15 eV/Å. A learned potential proposes how the ions follow a strain or a field, and directions in which it slides are pinned. That can leave one cell's modulus a fifth too high. The moduli are Voigt's averages, an upper bound. Neighbours are counted within 1.32 times the cation's usual distance to its three nearest anions, and their means are over the cations. The mean bond length averages each kind of bond's median. The formation energy is from the elements' crystals and molecules, whose runs had their own cutoff and k-meshes, with no correction. The electrons' responses are plain r²SCAN's. The spectrum is of independent electrons on a finer mesh, with the empty bands raised by HSE06's shift. Tauc's line is fitted where α is 30,000 to 200,000 per cm, and no gap is given where it ends well below the cells' lowest transitions. The index is at 633 nm, from ε∞ in a finite field, with that spectrum's dispersion.", "check_against_measurements": {"summary": "Against measurements on dense films and bulk glasses of oxides and oxynitrides, this method's mean error, and its root-mean-square error in a change, were: density 1% low and 5% (45 cases); Young's modulus 18% low and 21% (29 cases); index 1% high and 3% (34 cases); dielectric constant κ 3% low and 37% (76 cases); Tauc gap 13% low and 23% (31 cases, and 1 with no value). Over amorphous materials of all sorts, they were 1% high and 2% for 50 bond lengths, and 1% high and 13% for 53 coordination numbers. No formation energy or thermal conductivity was compared.", "properties": {"density": {"bar": "met", "least_change_taken_as_resolved": "12%"}, "Young's modulus": {"bar": "missed, with an error in a change of 21% (23% among films), against a bar of 11% and 64% for predicting no change", "least_change_taken_as_resolved": "26%"}, "refractive index": {"bar": "missed, with an error in a change of 4.1% among films, against a bar of 3.5% and 19% for predicting no change", "least_change_taken_as_resolved": "7%"}, "dielectric constant κ": {"bar": "missed, with an error in a change of 37% (45% among films), against a bar of 15% and 90% for predicting no change", "least_change_taken_as_resolved": "57%"}, "Tauc gap": {"bar": "missed, with an error in a change of 23%, against a bar of 9% and 39% for predicting no change", "least_change_taken_as_resolved": "26%"}, "mean bond length": {"bar": "missed, with an error in a change of 2.7% among films, against a bar of 2% and 22% for predicting no change", "least_change_taken_as_resolved": "4%"}, "mean coordination number": {"bar": "missed, with an error in a change of 13% (15% among films), against a bar of 10% and 69% for predicting no change", "least_change_taken_as_resolved": "17%"}}}, "atoms_in_the_cell": {"Nb": 14, "O": 71, "Ti": 18}, "density_g_per_cm3": 4.434, "youngs_modulus_gpa": 103.467, "mean_coordination": 5.781, "mean_bond_length_angstrom": 1.948, "formation_energy_ev_per_atom": -3.086, "static_dielectric_constant": 32.705, "refractive_index": 2.402, "tauc_gap_ev": 3.992, "bulk_modulus_gpa": 96.394, "shear_modulus_gpa": 39.159, "electronic_dielectric_constant": 5.427, "hse06_gap_between_levels_at_gamma_ev": 3.996, "failures": [], "structure_from_the_learned_potential": {"cubic_cell_side_angstrom": 10.752, "positions_angstrom": {"Nb": [[10.571, 3.19, 9.615], [6.323, 5.651, 2.015], [6.669, 9.463, 8.739], [4.286, 6.685, 7.68], [3.364, 4.297, 2.817], [5.614, 0.27, 1.31], [0.528, 3.481, 4.541], [5.886, 2.459, 4.331], [10.411, 8.549, 0.722], [9.298, 7.032, 9.012], [10.245, 9.938, 7.686], [1.956, 7.096, 2.57], [2.427, 9.125, 5.583], [2.872, 1.649, 0.31]], "O": [[0.286, 5.183, 5.756], [1.773, 0.486, 1.441], [4.254, 8.829, 4.694], [6.245, 6.794, 3.729], [5.936, 7.523, 8.263], [8.937, 7.961, 7.267], [2.706, 5.542, 7.577], [4.918, 4.338, 1.604], [3.53, 8.375, 7.24], [3.284, 7.079, 9.719], [6.632, 4.29, 3.643], [5.731, 9.487, 2.332], [9.742, 0.164, 3.32], [0.49, 0.61, 7.944], [7.644, 8.065, 9.831], [0.159, 6.496, 2.385], [1.109, 2.249, 10.541], [6.76, 4.817, 0.167], [5.731, 7.031, 0.913], [1.489, 7.928, 0.68], [1.89, 7.701, 4.412], [1.652, 4.744, 3.578], [1.292, 3.146, 8.057], [7.737, 1.765, 7.079], [2.945, 0.056, 6.786], [9.672, 7.713, 4.611], [5.724, 1.11, 5.616], [9.801, 6.764, 0.097], [7.752, 1.731, 4.218], [2.448, 5.538, 1.218], [0.431, 2.017, 3.27], [2.842, 2.784, 1.883], [5.442, 0.401, 8.319], [10.687, 6.441, 7.795], [1.731, 2.619, 5.596], [8.258, 5.521, 5.893], [4.05, 2.618, 7.129], [4.938, 1.99, 0.308], [9.15, 1.976, 9.636], [5.52, 1.488, 2.79], [9.658, 2.917, 5.449], [9.274, 10.519, 6.159], [3.371, 8.392, 2.012], [3.027, 1.197, 9.088], [6.508, 3.667, 6.046], [3.381, 3.671, 10.168], [0.421, 9.059, 2.604], [9.849, 4.115, 0.305], [9.682, 3.94, 7.949], [10.066, 10.431, 0.433], [0.829, 8.943, 6.627], [3.909, 10.603, 0.715], [2.322, 9.583, 9.584], [0.971, 5.045, 9.556], [9.646, 3.881, 3.023], [8.8, 8.547, 1.833], [8.153, 5.902, 2.023], [4.807, 9.199, 9.616], [6.797, 9.623, 6.894], [7.599, 9.683, 4.252], [8.268, 1.567, 1.482], [3.779, 6.278, 3.198], [4.99, 5.414, 9.197], [10.375, 8.723, 9.394], [6.221, 3.006, 8.941], [8.444, 10.343, 8.834], [1.973, 10.49, 4.374], [4.212, 3.452, 4.265], [5.114, 6.024, 6.145], [6.847, 10.628, 10.665], [7.937, 5.755, 8.885]], "Ti": [[0.917, 0.142, 2.94], [6.566, 5.41, 5.161], [2.447, 1.88, 7.277], [2.633, 5.363, 10.163], [7.548, 0.051, 5.652], [6.499, 6.435, 9.843], [5.311, 3.696, 10.334], [5.796, 2.024, 7.494], [8.469, 3.385, 6.688], [3.267, 8.637, 10.745], [3.627, 10.26, 8.471], [9.173, 9.103, 3.48], [8.64, 0.574, 10.595], [9.12, 1.955, 3.009], [4.849, 8.093, 3.245], [9.706, 6.725, 6.057], [9.766, 5.219, 1.746], [1.008, 4.919, 7.498]]}}, "structure_relaxed_by_dft": {"cubic_cell_side_angstrom": 10.73, "positions_angstrom": {"Nb": [[10.467, 3.258, 9.6], [6.17, 5.673, 1.975], [6.69, 9.364, 8.811], [4.278, 6.568, 7.719], [3.419, 4.246, 2.812], [5.538, 0.317, 1.242], [0.505, 3.597, 4.456], [5.831, 2.423, 4.325], [10.384, 8.53, 0.795], [9.798, 6.796, 8.962], [10.234, 9.895, 7.655], [1.93, 7.011, 2.629], [2.505, 9.093, 5.616], [2.758, 1.625, 0.329]], "O": [[0.109, 5.204, 5.52], [1.654, 0.462, 1.407], [4.32, 8.823, 4.724], [6.304, 6.855, 3.758], [5.987, 7.53, 8.262], [9.052, 7.825, 7.39], [2.699, 5.481, 7.526], [4.868, 4.271, 1.49], [3.56, 8.36, 7.305], [3.337, 6.914, 9.756], [6.387, 4.321, 3.632], [5.71, 9.507, 2.265], [9.747, 0.218, 3.331], [0.496, 0.63, 7.881], [7.58, 8.098, 9.971], [0.105, 6.512, 2.475], [1.008, 2.396, 10.643], [6.741, 4.842, 0.163], [5.619, 7.054, 0.911], [1.49, 7.837, 0.72], [1.98, 7.617, 4.446], [1.743, 4.844, 3.585], [1.382, 3.196, 8.318], [7.73, 1.705, 7.004], [2.919, 0.056, 6.806], [9.603, 7.789, 4.626], [5.702, 1.059, 5.609], [9.756, 6.76, 0.209], [7.671, 1.828, 4.063], [2.326, 5.468, 1.257], [0.585, 2.001, 3.413], [2.787, 2.782, 1.856], [5.381, 0.329, 8.289], [0.232, 6.456, 7.432], [1.573, 3.063, 5.92], [8.181, 5.489, 5.862], [3.999, 2.55, 7.197], [4.787, 1.99, 0.219], [9.122, 1.981, 9.484], [5.475, 1.506, 2.715], [9.564, 2.884, 5.296], [9.282, 10.42, 6.125], [3.354, 8.321, 2.079], [2.892, 1.128, 9.124], [6.471, 3.61, 6.011], [3.344, 3.873, 10.058], [0.426, 9.042, 2.633], [9.659, 4.154, 0.276], [9.788, 3.932, 7.76], [10.05, 10.36, 0.353], [0.887, 8.96, 6.615], [3.808, 10.567, 0.759], [2.344, 9.438, 9.606], [0.638, 5.29, 9.429], [9.754, 3.881, 2.949], [8.76, 8.575, 1.873], [8.045, 5.863, 2.115], [4.814, 9.141, 9.696], [6.845, 9.527, 6.909], [7.516, 9.749, 4.227], [8.396, 1.619, 1.417], [3.991, 6.161, 3.104], [5.217, 5.356, 8.982], [10.485, 8.558, 9.378], [6.238, 2.919, 8.943], [8.501, 10.265, 8.809], [2.06, 10.436, 4.366], [4.061, 3.264, 4.274], [5.055, 6.026, 6.117], [6.844, 10.691, 10.602], [8.193, 5.789, 8.907]], "Ti": [[0.942, 0.131, 2.998], [6.497, 5.452, 5.12], [2.358, 1.858, 7.385], [2.385, 5.399, 10.185], [7.485, 0.002, 5.747], [6.7, 6.447, 9.747], [5.267, 3.764, 10.241], [5.746, 1.98, 7.492], [8.435, 3.34, 6.58], [3.316, 8.555, 0.073], [3.619, 10.148, 8.466], [9.091, 9.165, 3.52], [8.646, 0.599, 10.519], [9.133, 1.993, 3.0], [4.917, 8.122, 3.248], [9.636, 6.702, 5.991], [9.658, 5.313, 1.701], [1.023, 4.72, 7.237]]}}, "run_times": ["melt and quench on the learned potential PET-MAD-S 1.6 (with VASP's single points, to correct its pressure), 6 runs (96 to 103 atoms): 5,205 to 5,904 s each on 4 vCPUs (AMD EPYC).", "r²SCAN+rVV10 relaxation in VASP, 6 runs (96 to 103 atoms): 437 to 1,441 s each on 16 vCPUs (AMD EPYC, Intel Xeon).", "r²SCAN response to a field in VASP, 4 runs (96 to 103 atoms): 1,576 to 2,802 s each on 16 vCPUs (AMD EPYC, Intel Xeon).", "r²SCAN+rVV10 force constants in VASP, 4 runs (96 to 103 atoms): 619 to 1,651 s each on 16 vCPUs (AMD EPYC, Intel Xeon).", "r²SCAN+rVV10 elastic constants in VASP, 5 runs (103 atoms): 1,748 to 3,367 s each on 16 vCPUs (AMD EPYC).", "HSE06 levels in VASP, 4 runs (96 to 103 atoms): 172 to 397 s each on 16 vCPUs (AMD EPYC, Intel Xeon).", "r²SCAN optical spectrum in VASP, 4 runs (96 to 103 atoms): 699 to 1,243 s each on 16 vCPUs (AMD EPYC, Intel Xeon).", "r²SCAN+rVV10 elastic constants in VASP, with no result: 960 s on 16 vCPUs (AMD EPYC)."]}